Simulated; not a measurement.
{"formula": "Hf2ZrNi4Bi4", "space_group": "I-42m", "property": "Bader charges", "method": {"name": "r²SCAN, with Bader's analysis of the density", "program": "our DFT code", "known_error": "In our tests on over 100 crystals, our DFT code's and VASP's mean charges of an element differed by 0.01 e in the median, and by about 0.3 e at most, in perchlorates, where our DFT code's match a calculation with all the electrons."}, "notes": ["Sites are numbered by element in the order of the structure's list, and are given only where an element's atoms differ by 0.05 e or more.", "A Bader charge is not an oxidation state: in a salt it's usually smaller, and in an alloy it also counts how the atoms share the space.", "Our own script averages the atoms' charges, and gives any maximum of the density on a bond between two like atoms of a non-metal or metalloid to those atoms.", "The values leave out spin–orbit coupling."], "caution": "The crystal's structure or ground state is in some doubt; see the notes after the results.", "values": {"mean_charges_e": {"Hf": 1.56, "Zr": 1.52, "Ni": -0.77, "Bi": -0.39}, "charges_of_unlike_sites_e": {"Bi1": -0.46, "Bi2": -0.33}, "mean_basin_volumes_Å3": {"Hf": 15.3, "Zr": 15.4, "Ni": 17.0, "Bi": 29.8}}, "structure": {"cell": {"a": 6.191, "c": 12.17}, "sites": [["Hf", "4d", 0, 0.5, 0.25], ["Zr", "2a", 0, 0, 0], ["Ni", "8i", 0.2347, 0.2347, 0.1311], ["Bi", "4c", 0, 0.5, 0], ["Bi", "4e", 0, 0, 0.2686]], "relaxed_in": "r²SCAN", "starting_structure": "a calculated one from the Open Quantum Materials Database"}, "ground_state": {"method": "r²SCAN", "program": "our DFT code", "energy_above_hull_meV_per_atom": 0, "magnetic_order": "none"}, "notes_on_the_results": {"notes": ["The remaining notes are on the crystal's structure and ground state.", "Spin–orbit coupling narrows the gap in r²SCAN little, if at all. In our tests on such compounds of Pb, Bi or Po, that gap was typically 20 to 30% narrower than HSE06's, which may itself be too wide."]}, "run_times": {"this_property": ["Our DFT code, r²SCAN single point with Bader charges (11 atoms, 200 k-points): 45 s on 4 vCPUs (AMD EPYC)."]}}